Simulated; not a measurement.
{"formula": "NiCoCm2O6", "space_group": "R-3", "property": "band gap", "method": {"name": "HSE06, without phonons or spin–orbit coupling, but for the values that name the coupling", "program": "dft", "known_error": "We have no test on such magnets, and in our tests on four magnetic dioxides of actinides HSE06 missed the measured gap by 0.3 eV on average."}, "notes": ["The least direct gap is taken within one spin.", "That is with the moments along c, and is only an estimate, since a magnet's band edges may be other states in the two methods.", "Coordinates of k are in the reciprocal axes of the conventional cell.", "The remaining notes are on the crystal's structure and ground state.", "Nearly all the compounds of Cm from which the hull is built are copies of like elements' compounds, so a missing competing phase is likelier than usual.", "r²SCAN+U can choose the wrong magnetic order, or give one to a crystal that really has none."], "caution": "The crystal's structure or ground state is in some doubt; see the notes after the results.", "values": {"band_gap_eV": 1.52, "gap_type": "indirect", "valence_top_at": "zone-boundary point k = (0.5, 0, 0.5)", "conduction_bottom_at": "zone-boundary point k = (0, 0.5, 1)", "least_direct_gap_eV": 1.94, "least_direct_gap_at": "zone-boundary point k = (0.5, 0, 0.5)", "band_gap_with_spin_orbit_eV": 1.23, "sizes_of_the_largest_moments_within_atomic_spheres_μB": {"Cm": 6.42, "Ni": 1.6, "Co": 1.31}}, "structure": {"cell": {"a": 5.474, "c": 12.797}, "sites": [["Ni", "3a", 0, 0, 0], ["Co", "3b", 0, 0, 0.5], ["Cm", "6c", 0, 0, 0.2517], ["O", "18f", 0.0138, 0.4314, 0.2496]], "relaxed_in": "r²SCAN+U (U = 2.4 eV on Ni and 2.3 eV on Co)", "starting_structure": "a guess, made by putting other elements into another crystal's structure, with its cell estimated from like compounds, by learned potentials and a fit to DFT's volumes"}, "ground_state": {"method": "r²SCAN+U", "program": "dft", "energy_above_hull_meV_per_atom": 32, "band_gap_eV": 0.75, "band_gap_with_spin_orbit_eV": 0.46, "magnetic_order": "ferrimagnetic"}, "notes_on_the_results": {"notes": ["Both edges belong to the majority spin.", "The gap with spin–orbit coupling is HSE06's, less the 0.29 eV that the coupling takes from the gap in r²SCAN+U on this structure.", "The remaining notes are on the crystal's structure and ground state.", "One compound that might be among its lowest competing phases, Co₃Cm₄O₁₀ (structure by analogy, space group P2_1/c, with 68 atoms in its primitive cell), went uncalculated, so the energy above the hull may be too low.", "Another structure of this formula, one built by analogy with a form of Sm₂NiCoO₆, in space group P2_1/c, lies 13 meV per atom below the crystal."]}, "run_times": {"this_property": ["HSE06 single point with band energies (10 atoms, 4×4×4 k-mesh, bands at 2 k-points, spin-polarised): 1.9 min on 16 vCPUs (Intel Xeon)."]}}